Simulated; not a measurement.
{"formula": "ScMg2Ga3", "space_group": "P4/mmm", "property": "magnetic ground state among collinear orders", "method": {"name": "r²SCAN", "program": "dft", "known_error": "On metals with no moment on V to Ni or in an f shell in our tests, it told rightly whether a magnet has a net moment or is an antiferromagnet in 4 of 7, gave moments to 7 of 18 that have no magnetic order, and made weak magnets' moments several times too large. Its competing phases and elements may have used any of our builds. Put on one zero, their energies agreed within 0.13 meV per atom in nine of ten, but about one magnetic run in fifty ended in another state."}, "notes": ["The moments are spins alone, and a site's is that within a sphere whose radius is about 0.4 of its atom's shortest bond.", "r²SCAN can give a metal moments that are too large, or that the real one lacks, and can choose the wrong order."], "caution": "Some of these results are doubtful; see the notes after them.", "structure": {"cell": {"a": 3.15, "c": 11.172}, "sites": [["Sc", "1a", 0, 0, 0], ["Mg", "2g", 0, 0, 0.3337], ["Ga", "1d", 0.5, 0.5, 0.5], ["Ga", "2h", 0.5, 0.5, 0.1685]], "relaxed_in": "r²SCAN", "starting_structure": "a calculated one from the Alexandria database"}, "values": {"magnetic_order": "antiferromagnetic", "kind_of_order_is_decided_in_this_method": false, "net_moment_μB_per_formula_unit": 0.0, "site_moments_μB": {"Sc": [0.26, -0.26]}, "list_of_orders": [{"order": "the ground state's order (spins opposed in none of the Sc–Sc pairs at 3.15 Å and all at 11.17 Å)", "energy_meV_per_magnetic_atom": -4.4}, {"order": "parallel spins", "energy_meV_per_magnetic_atom": 0}, {"order": "spins opposed in half of the Sc–Sc pairs at 3.15 Å and all at 11.17 Å", "energy_meV_per_magnetic_atom": 10.8}, {"order": "spins opposed in half of the Sc–Sc pairs at 3.15 Å and none at 11.17 Å", "energy_meV_per_magnetic_atom": 11.3}]}, "ground_state": {"method": "r²SCAN", "program": "dft", "energy_above_hull_meV_per_atom": 104}, "notes_on_the_results": {"notes": ["By their coarse meshes of k-points, the list's energies can be several meV off.", "The magnetic order is undecided, since the lowest states are too close to rank with confidence. One of them has a net moment of 0.3 μB per formula unit, and the values are for another. Spins are parallel out to 9.96 Å, and opposed in all of the Sc–Sc pairs at 11.17 Å and in none at 11.36 Å. The spins form alternating (001) layers, 11.2 Å apart.", "This is the lowest state found from eight collinear starts. The list's distances and energies, per Sc, are from rougher runs with fewer k-points, on the structure relaxed from parallel spins. With the full k-points, and relaxed only where that promised a gain, this state lies 2.5 meV per Sc below parallel spins. Relaxing this order promised next to no gain, so its structure is the one to which the parallel start relaxed. The list leaves out the state without moments, which lies at +23."]}}